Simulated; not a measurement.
{"material": "amorphous SiO₂/largely crystalline HfO₂ with an oxide layer of 50% Ta and 50% Tl", "family": "dipole layers between amorphous silica and largely crystalline hafnia", "design": {"dopant": "Tl", "codopant": "Ta", "share": 50}, "added_cations_1e14_per_cm2": {"Ta": 3.63, "Tl": 3.63}, "method": "Learned potentials made this structure. NEP89 quenched the two films, and PET-MAD relaxed them, and then, with every mass set to 25 u, melted the middle of the stack at 5000 K, held it at 3200 K for 4.5 ps, cooled it to 1400 K in 9 ps and then to 100 K, and relaxed it. r²SCAN at 500 eV (PAW, Γ point, dipole correction) then relaxed it for up to 12 steps, towards 0.12 eV/Å. Atoms tagged 0 stayed where the potentials put them, and those tagged 2 moved as one body. The undoped stacks' and crystalline oxides' values were calculated beforehand in the DFT code, with the same PAW files. A threshold shift is the vacuum step of a blank, which is the same stack with a layer of HfO₂, less this stack's.", "check_against_measurements": "This method missed its check: for six elements, differences between mean shifts were 0.32 V off, where 0.25 was allowed and predicting no change gives 0.44. That supports a large change's direction, and not its size. The other quantities are unchecked. No measured shift was compared for Tl.", "limits": "There is no silicon channel, gate metal or fixed charge, and the layer was put at the interface by hand. The potentials have no explicit long-range electrostatics. PET-MAD's energies favour large dipoles more than r²SCAN's do, so it probably exaggerates differences between layers. The slab's free faces can set its gap. The melt's height is fixed by an assumed volume for each oxide, which the added thickness mostly repeats.", "note": "This is one small glass. Its step scatters from glass to glass by 0.6 to 1.2 V, depending on the layer, so only the mean of many is a prediction. A state's shares are as the DFT code divides it among the atoms, and another division would give other shares.", "zero_of_the_shifts": "The blank only adds HfO₂ to HfO₂, which should shift nothing, yet its vacuum step lies 0.26 ± 0.05 V from that of the stack with no layer, for an unknown cause. So the zero of these shifts is unsure by about that much, and those from the blank were mostly more negative than the measured ones.", "threshold_shift_of_all_cells_V": {"mean": -0.627, "standard_error": 0.073, "cells": 128, "mean_from_the_stack_with_no_layer": -0.362}, "r2SCAN": {"vacuum_step_hafnia_less_silica_eV": -1.568, "slab_gap_eV": 3.539, "highest_filled_state_shares": {"O": 0.74, "Si": 0.03, "Hf": 0.0, "Tl": 0.23, "Ta": 0.0}, "lowest_empty_state_shares": {"O": 0.34, "Si": 0.01, "Hf": 0.23, "Tl": 0.14, "Ta": 0.29}, "threshold_shift_V": 0.562, "largest_force_left_eV_per_angstrom": 0.089, "dopants": {"Ta": {"effective_coordination_number": 4.51, "oxygen_bond_angstrom": 1.906, "share_of_its_oxygens_on_Si": 0.12, "share_of_its_oxygens_on_Hf": 0.65}, "Tl": {"effective_coordination_number": 3.68, "oxygen_bond_angstrom": 2.675, "share_of_its_oxygens_on_Si": 0.4, "share_of_its_oxygens_on_Hf": 0.4}}, "Si_O_Si_bridges": 46, "oxygens_on_one_Si": 4, "O_O_bonds": 0}, "structure_from_the_learned_potentials": {"cell_angstrom": [10.5, 10.5, 29.0], "elements": "O Si O Si O O O O O O Si O Si O O O O Si O Si O O O Si O O Si O O O O Si Si Si O O Si O Si O O O O O O O Si Si Si O Si O Si Si O Si O O O O Si O Si Si O O O O O O Si O O Hf O O Hf Hf Hf Hf O Hf O O Hf O Hf Hf Hf Hf O Hf O O O Hf O O Hf Hf O O O O O O O O O O O Hf Hf O O O O O Hf O Hf Hf O Hf Hf O O O Hf O O O O O O O Hf O O O O O O O Tl O Ta O Tl O Tl Ta O O O O Ta O O O O O Tl Ta", "tags": "01110011101001001010010001100110000011100011000111010000011110111111101121121222211212222111122112211222212212121121222121121112222112111112121111111111111111111111", "positions_angstrom": [[3.092, 1.121, 7.388], [0.288, 8.595, 11.325], [5.438, 5.935, 9.419], [6.072, 9.075, 10.771], [2.183, 6.984, 5.597], [3.866, 6.94, 7.637], [1.527, 2.092, 9.544], [10.347, 8.097, 9.844], [2.797, 0.876, 11.476], [9.058, 6.115, 8.306], [2.918, 9.966, 10.649], [5.565, 9.463, 7.23], [1.804, 0.98, 8.353], [10.384, 5.604, 10.263], [3.583, 2.873, 5.574], [0.832, 9.074, 6.235], [8.581, 1.049, 9.87], [8.568, 6.41, 6.796], [2.234, 10.138, 9.193], [7.041, 9.083, 7.791], [3.903, 4.361, 7.871], [0.086, 7.495, 12.491], [1.005, 6.893, 7.908], [4.42, 4.039, 6.357], [9.868, 6.897, 5.906], [5.998, 7.61, 11.453], [8.527, 0.341, 11.32], [9.535, 0.22, 5.227], [8.294, 2.97, 7.856], [0.679, 2.331, 12.226], [4.505, 9.578, 10.649], [8.001, 0.454, 5.76], [0.483, 0.132, 5.962], [3.167, 1.306, 5.783], [6.786, 10.088, 5.022], [8.024, 4.979, 6.173], [3.135, 5.066, 11.423], [7.524, 5.55, 11.109], [9.074, 4.935, 11.04], [7.524, 7.674, 7.037], [7.779, 2.079, 5.581], [0.487, 0.898, 7.409], [6.867, 8.892, 9.364], [9.732, 5.026, 12.53], [7.997, 10.326, 7.289], [5.934, 3.531, 6.563], [3.774, 6.914, 5.993], [7.97, 2.552, 9.445], [1.897, 2.204, 11.14], [1.906, 8.928, 11.408], [7.532, 3.424, 6.505], [4.733, 5.314, 11.8], [3.947, 5.738, 8.744], [5.308, 9.598, 5.632], [4.627, 8.132, 5.281], [0.841, 7.464, 6.384], [4.285, 0.281, 5.215], [6.454, 2.655, 9.877], [7.063, 10.111, 11.56], [9.806, 9.859, 11.556], [10.028, 1.892, 13.335], [4.343, 5.45, 5.529], [10.377, 6.677, 9.064], [5.973, 6.06, 10.947], [8.944, 3.495, 10.383], [2.009, 5.638, 12.423], [2.908, 3.458, 11.364], [2.879, 5.733, 9.952], [8.677, 1.458, 12.518], [1.712, 0.873, 5.15], [0.489, 5.99, 13.021], [5.546, 9.973, 14.174], [3.729, 3.084, 21.971], [6.64, 8.313, 18.727], [0.434, 6.659, 18.25], [8.93, 8.33, 23.926], [1.29, 8.549, 18.153], [10.226, 3.079, 23.554], [2.315, 8.331, 22.453], [4.978, 3.079, 23.556], [6.45, 10.079, 22.164], [6.517, 1.271, 18.539], [5.103, 1.343, 20.05], [8.979, 6.578, 21.968], [9.227, 10.147, 19.798], [8.929, 1.332, 23.926], [10.226, 6.578, 23.554], [10.228, 10.078, 23.555], [7.564, 1.329, 22.45], [1.43, 4.901, 18.552], [6.273, 1.035, 16.505], [4.035, 3.074, 19.833], [5.163, 4.814, 20.074], [8.978, 10.078, 21.969], [3.681, 8.332, 23.929], [6.742, 4.75, 18.526], [2.606, 10.194, 18.404], [3.68, 4.836, 23.93], [2.314, 4.832, 22.454], [4.028, 6.495, 19.894], [3.09, 6.044, 18.027], [0.871, 4.83, 23.976], [3.68, 1.332, 23.928], [8.93, 4.831, 23.927], [1.201, 6.581, 22.165], [8.07, 3.018, 18.327], [8.98, 3.08, 21.968], [6.123, 8.328, 23.974], [10.39, 4.776, 19.912], [6.452, 3.079, 22.165], [5.501, 6.484, 18.206], [4.978, 10.078, 23.555], [1.484, 1.325, 18.466], [0.033, 10.225, 18.153], [6.122, 1.329, 23.977], [8.004, 6.648, 18.417], [1.201, 3.08, 22.167], [1.201, 10.081, 22.166], [7.565, 4.829, 22.45], [7.857, 1.322, 20.29], [2.313, 1.331, 22.454], [9.401, 6.69, 19.822], [10.411, 8.46, 19.883], [7.564, 8.33, 22.451], [3.968, 10.02, 19.88], [2.561, 4.903, 20.311], [1.218, 1.19, 16.451], [3.729, 10.081, 21.97], [4.977, 6.579, 23.554], [6.45, 6.579, 22.164], [3.73, 6.582, 21.97], [0.059, 3.895, 17.29], [7.862, 9.979, 18.338], [0.872, 8.33, 23.978], [5.502, 3.109, 18.301], [2.617, 1.348, 20.324], [9.196, 3.115, 19.963], [7.922, 8.362, 20.349], [7.825, 4.78, 20.279], [0.872, 1.329, 23.978], [5.939, 8.293, 16.526], [6.122, 4.828, 23.976], [5.4, 9.995, 18.468], [10.424, 1.556, 19.78], [2.4, 4.212, 14.986], [9.004, 1.45, 16.626], [6.568, 9.931, 15.631], [2.926, 8.288, 16.744], [2.94, 9.616, 14.321], [0.087, 0.591, 14.143], [5.729, 2.317, 12.08], [4.291, 7.067, 16.687], [2.631, 8.206, 20.077], [7.648, 4.525, 16.476], [0.435, 8.818, 16.209], [9.621, 3.005, 14.488], [10.24, 0.052, 15.966], [5.183, 8.192, 20.139], [8.421, 9.771, 15.307], [2.525, 3.114, 18.367], [0.628, 5.865, 14.598], [4.144, 6.09, 15.225], [9.129, 6.965, 15.616], [9.057, 3.302, 16.344]]}, "structure_after_r2SCAN": {"cell_angstrom": [10.5, 10.5, 29.0], "elements": "O Si O Si O O O O O O Si O Si O O O O Si O Si O O O Si O O Si O O O O Si Si Si O O Si O Si O O O O O O O Si Si Si O Si O Si Si O Si O O O O Si O Si Si O O O O O O Si O O Hf O O Hf Hf Hf Hf O Hf O O Hf O Hf Hf Hf Hf O Hf O O O Hf O O Hf Hf O O O O O O O O O O O Hf Hf O O O O O Hf O Hf Hf O Hf Hf O O O Hf O O O O O O O Hf O O O O O O O Tl O Ta O Tl O Tl Ta O O O O Ta O O O O O Tl Ta", "tags": "01110011101001001010010001100110000011100011000111010000011110111111101121121222211212222111122112211222212212121121222121121112222112111112121111111111111111111111", "positions_angstrom": [[3.092, 1.121, 7.388], [0.311, 8.56, 11.334], [5.443, 5.93, 9.41], [6.081, 9.06, 10.761], [2.183, 6.984, 5.597], [3.866, 6.94, 7.637], [1.559, 2.11, 9.516], [10.365, 8.047, 9.864], [2.849, 0.872, 11.434], [9.058, 6.115, 8.306], [2.93, 9.948, 10.629], [5.565, 9.463, 7.23], [1.804, 0.98, 8.353], [10.406, 5.544, 10.231], [3.583, 2.873, 5.574], [0.832, 9.074, 6.235], [8.597, 1.02, 9.824], [8.568, 6.41, 6.796], [2.224, 10.132, 9.186], [7.041, 9.083, 7.791], [3.903, 4.361, 7.871], [0.129, 7.46, 12.506], [1.005, 6.893, 7.908], [4.42, 4.039, 6.357], [9.868, 6.897, 5.906], [6.027, 7.596, 11.445], [8.545, 0.305, 11.27], [9.535, 0.22, 5.227], [8.294, 2.97, 7.856], [0.733, 2.321, 12.15], [4.51, 9.541, 10.627], [8.001, 0.454, 5.76], [0.483, 0.132, 5.962], [3.167, 1.306, 5.783], [6.786, 10.088, 5.022], [8.024, 4.979, 6.173], [3.176, 5.057, 11.406], [7.55, 5.533, 11.086], [9.095, 4.902, 11.024], [7.524, 7.674, 7.037], [7.779, 2.079, 5.581], [0.487, 0.898, 7.409], [6.872, 8.866, 9.356], [9.758, 5.003, 12.508], [7.997, 10.326, 7.289], [5.934, 3.531, 6.563], [3.774, 6.914, 5.993], [7.982, 2.524, 9.432], [1.962, 2.202, 11.094], [1.919, 8.926, 11.406], [7.532, 3.424, 6.505], [4.765, 5.309, 11.787], [3.947, 5.738, 8.744], [5.308, 9.598, 5.632], [4.627, 8.132, 5.281], [0.841, 7.464, 6.384], [4.285, 0.281, 5.215], [6.464, 2.617, 9.863], [7.075, 10.105, 11.526], [9.811, 9.816, 11.52], [10.104, 1.806, 13.227], [4.343, 5.45, 5.529], [10.386, 6.646, 9.062], [6.002, 6.05, 10.931], [8.948, 3.458, 10.38], [2.046, 5.607, 12.405], [2.976, 3.446, 11.33], [2.886, 5.738, 9.95], [8.718, 1.428, 12.455], [1.712, 0.873, 5.15], [0.532, 5.941, 13.01], [5.702, 9.861, 14.032], [3.934, 2.872, 21.759], [6.806, 8.104, 18.525], [0.603, 6.445, 18.059], [9.134, 8.118, 23.714], [1.432, 8.34, 17.891], [10.431, 2.867, 23.342], [2.52, 8.12, 22.241], [5.183, 2.868, 23.343], [6.655, 9.868, 21.951], [6.684, 1.081, 18.355], [5.279, 1.133, 19.852], [9.184, 6.367, 21.756], [9.395, 9.944, 19.578], [9.134, 1.12, 23.713], [10.431, 6.367, 23.341], [10.432, 9.867, 23.342], [7.768, 1.118, 22.238], [1.604, 4.698, 18.375], [6.45, 0.891, 16.326], [4.206, 2.868, 19.623], [5.341, 4.615, 19.878], [9.183, 9.866, 21.756], [3.885, 8.12, 23.717], [6.892, 4.556, 18.344], [2.755, 9.968, 18.19], [3.885, 4.624, 23.718], [2.519, 4.621, 22.242], [4.203, 6.302, 19.686], [3.254, 5.843, 17.825], [1.075, 4.618, 23.764], [3.885, 1.121, 23.716], [9.135, 4.619, 23.714], [1.406, 6.37, 21.953], [8.205, 2.806, 18.15], [9.185, 2.868, 21.755], [6.328, 8.117, 23.762], [10.586, 4.579, 19.753], [6.656, 2.867, 21.953], [5.662, 6.288, 18.005], [5.182, 9.867, 23.343], [1.654, 1.117, 18.245], [0.184, 10.03, 17.926], [6.327, 1.117, 23.764], [8.175, 6.447, 18.226], [1.406, 2.868, 21.954], [1.406, 9.87, 21.954], [7.769, 4.618, 22.238], [8.044, 1.112, 20.083], [2.518, 1.119, 22.242], [9.589, 6.489, 19.615], [10.588, 8.269, 19.651], [7.768, 8.118, 22.239], [4.132, 9.81, 19.662], [2.752, 4.694, 20.106], [1.396, 0.966, 16.234], [3.934, 9.869, 21.758], [5.182, 6.367, 23.342], [6.655, 6.367, 21.951], [3.934, 6.371, 21.758], [0.194, 3.656, 17.194], [8.025, 9.766, 18.117], [1.077, 8.118, 23.766], [5.652, 2.909, 18.108], [2.801, 1.13, 20.099], [9.39, 2.924, 19.755], [8.106, 8.165, 20.135], [8.018, 4.574, 20.073], [1.077, 1.117, 23.766], [6.083, 8.086, 16.316], [6.327, 4.617, 23.764], [5.558, 9.793, 18.245], [10.599, 1.357, 19.56], [2.467, 4.007, 14.83], [9.169, 1.263, 16.469], [6.713, 9.764, 15.485], [3.072, 8.06, 16.501], [3.077, 9.777, 14.341], [0.178, 0.478, 13.968], [5.754, 2.319, 12.054], [4.447, 6.844, 16.472], [2.821, 7.994, 19.887], [7.772, 4.352, 16.337], [0.555, 8.616, 15.994], [9.744, 2.91, 14.385], [10.358, -0.143, 15.772], [5.37, 7.991, 19.936], [8.556, 9.61, 15.114], [2.689, 2.908, 18.166], [0.682, 5.742, 14.577], [4.312, 5.795, 15.063], [9.084, 6.78, 15.432], [9.182, 3.121, 16.228]]}, "run_times": ["melt and quench of 2 cells with the learned potential PET-MAD, 64 runs (164 atoms): 2,117 to 5,622 s each on 4 vCPUs (AMD EPYC, Intel Xeon).", "r²SCAN relaxation, 128 runs (164 atoms): 115 to 777 s each on 16 vCPUs (AMD EPYC, Intel Xeon).", "HSE06 single point, 4 runs (164 atoms): 643 to 810 s each on 16 vCPUs (AMD EPYC)."]}